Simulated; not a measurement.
{"formula": "Au3F8", "space_group": "P2_1/c", "property": "electronic permittivity and Born charges", "method": {"name": "HSE06 perturbation theory, with the ions held, on the structure from r²SCAN+rVV10, in its magnetic order", "program": "dft", "known_error": "In our tests of HSE06 on 15 magnetic insulators, beside four in which it gave no value or didn't finish, the electronic permittivity was typically 6% from the measured one, and no crystal's mean error was much over 10%, except in two compounds of Eu, whose values were 20 and 51% too high, but no tested crystal was made of layers or chains or had a moment on a 4d or 5d metal."}, "notes": ["The indices and the reflectance, at normal incidence, hold well below the gap and above the vibrations, and the polarisability is by Clausius and Mossotti's relation. A single permittivity is a mean over directions, and the single index and the reflectance follow from the mean electronic permittivity. The principal indices are listed lowest first, and the birefringence is their spread.", "Tensors have x along a and y in the plane of a and b, and a Born tensor is that of the atom at its site's listed position, with a row for each direction of the field. An element's sites are numbered in the structure's order.", "The structure's stability wasn't tested in HSE06.", "The values leave out spin–orbit coupling.", "The remaining notes are on the crystal's structure and ground state.", "Without a U, the gap in r²SCAN+rVV10 of a compound with moments on an open d shell can be several times too narrow.", "r²SCAN+rVV10 can choose the wrong magnetic order, or give one to a crystal that really has none."], "caution": "Some of these results are doubtful; see the notes after them.", "structure": {"cell": {"a": 5.117, "b": 10.645, "c": 7.63, "beta": 132.19}, "sites": [["Au", "2a", 0, 0, 0], ["Au", "4e", 0.1346, 0.1805, 0.4523], ["F", "4e", 0.0545, 0.6553, 0.7052], ["F", "4e", 0.1832, 0.5976, 0.3599], ["F", "4e", 0.3384, 0.0223, 0.6067], ["F", "4e", 0.4178, 0.2306, 0.2468]], "relaxed_in": "r²SCAN+rVV10", "starting_structure": "a measured one from the Crystallography Open Database"}, "values": {"electronic_permittivity": 3.12, "refractive_index": 1.77, "principal_refractive_indices": [1.568, 1.815, 1.901], "birefringence": 0.333, "reflectance_below_the_gap": 0.077, "electronic_polarisability_Å3_per_formula_unit": 15.2, "electronic_permittivity_tensor": [[2.5, 0, -0.18], [0, 3.61, 0], [-0.18, 0, 3.26]], "born_charges_e": [{"site": "Au1", "mean": 2.55, "tensor": [[2.29, 0.06, -0.45], [-0.29, 3.13, -0.49], [-0.69, -0.03, 2.22]]}, {"site": "Au2", "mean": 2.53, "tensor": [[1.26, -0.33, -0.11], [-0.01, 3.28, 0.08], [0.13, -0.05, 3.05]]}, {"site": "F1", "mean": -1.02, "tensor": [[-0.52, 0.47, 0.01], [0.34, -1.9, 0.13], [0.01, 0.18, -0.64]]}, {"site": "F2", "mean": -1.01, "tensor": [[-0.71, -0.32, 0.4], [-0.34, -0.84, 0.76], [0.4, 0.7, -1.48]]}, {"site": "F3", "mean": -0.88, "tensor": [[-0.53, 0.08, -0.2], [0.09, -1.33, 0.48], [-0.2, 0.53, -0.8]]}, {"site": "F4", "mean": -0.89, "tensor": [[-0.65, -0.13, 0.12], [-0.05, -0.78, 0.51], [0.01, 0.44, -1.24]]}]}, "ground_state": {"method": "r²SCAN+rVV10", "program": "dft", "energy_above_hull_meV_per_atom": 0, "magnetic_order": "ferromagnetic", "kind_of_order_is_decided_in_this_method": false}, "notes_on_the_results": {"notes": ["Light that passes straight through the layers has indices of 1.744 and 1.901, which differ by 0.157.", "Where the gap without exact exchange is narrow or closed, as it is here, HSE06's electronic permittivity can be far off.", "The remaining notes are on the crystal's structure and ground state.", "The magnetic order is undecided, since the lowest states are too close to rank with confidence.", "The gap depends on the order: in r²SCAN+rVV10 and on the same k-points, another state, with opposed spins and no net moment, has a gap that is 0.07 eV wider."]}, "run_times": {"this_property": ["HSE06 single point (22 atoms, 24 k-points, spin-polarised): 70 s on 16 vCPUs (AMD EPYC).", "HSE06 DFPT permittivity and Born charges with their ground state (22 atoms, 24 k-points, spin-polarised): 20 min on 32 vCPUs (AMD EPYC).", "Together these used 11 vCPU-hours."]}}